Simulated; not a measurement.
{"formula": "Y6Rh2Al", "space_group": "Immm", "property": "electric field gradients and quadrupole couplings", "method": {"name": "r²SCAN", "program": "dft", "known_error": "In our tests on 74 crystals, 83 quadrupole couplings of various elements lay typically 10% from the measured ones, and within 25% four times in five, though small ones can be far off."}, "notes": ["The gradients are for atoms at rest. Vzz is the tensor's principal value of largest size. A coupling is the size of eQVzz/h, for the isotope's tabulated quadrupole moment Q (Stone, IAEA, INDC(NDS)-0833, 2021). A site's number counts its element's sites in the structure's order."], "caution": "Some of these results are doubtful; see the notes after them.", "values": {"sites": {"Y1": {"Vzz_1e21_V_per_m2": 5.25, "asymmetry": 0.46}, "Y2": {"Vzz_1e21_V_per_m2": -2.06, "asymmetry": 0.13}, "Y3": {"Vzz_1e21_V_per_m2": -7.99, "asymmetry": 0.04}, "Rh1": {"Vzz_1e21_V_per_m2": 14.3, "asymmetry": 0.05}, "Rh2": {"Vzz_1e21_V_per_m2": 7.98, "asymmetry": 0.92}, "Al1": {"Vzz_1e21_V_per_m2": -0.92, "asymmetry": 0.51, "Vzz_axis": "along c", "isotope": "27Al", "quadrupole_coupling_size_MHz": 3.27, "highest_NQR_line_MHz": 0.937}, "Al2": {"Vzz_1e21_V_per_m2": -0.62, "asymmetry": 0.7, "Vzz_axis": "along a", "isotope": "27Al", "quadrupole_coupling_size_MHz": 2.2, "highest_NQR_line_MHz": 0.612}}}, "structure": {"cell": {"a": 9.38, "b": 9.607, "c": 10.268}, "sites": [["Y", "8l", 0, 0.304, 0.2379], ["Y", "8m", 0.1913, 0, 0.1713], ["Y", "8n", 0.2844, 0.3206, 0], ["Rh", "4g", 0, 0.1723, 0], ["Rh", "4i", 0, 0, 0.3699], ["Al", "2b", 0, 0.5, 0.5], ["Al", "2d", 0.5, 0, 0.5]], "relaxed_in": "r²SCAN", "starting_structure": "a calculated one from the Alexandria database"}, "ground_state": {"method": "r²SCAN", "program": "dft", "energy_above_hull_meV_per_atom": 5, "magnetic_order": "none"}, "notes_on_the_results": {"notes": ["By Löwdin's projections, Al1's p orbital along the axis of Vzz holds 0.95 electrons, and the two across it 0.92 each on average; Al2's p orbital along the axis of Vzz holds 0.90 electrons, and the two across it 0.84 each on average. These counts move charge from anions to cations, so they compare only between sites with like neighbours, and to about 0.03 electron. In our tests an imbalance of under 0.2 electron followed the gradient poorly.", "At Y1, Y2, Y3, Rh1 and Rh2, a coarser mesh of k-points may change the gradient by up to a quarter, or by 0.04 × 10²¹ V/m² where it is small.", "Where the asymmetry is near 1, Vzz's sign and axis say little."]}, "run_times": {"this_property": ["r²SCAN single point with electric field gradients, 2 runs (18 atoms): 14 s (192 k-points) and 30 s (500 k-points) on 16 vCPUs (AMD EPYC).", "r²SCAN single point (18 atoms, 192 k-points): 20 s on 16 vCPUs (AMD EPYC).", "Together these used 17 vCPU-minutes."]}}